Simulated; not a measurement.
{"formula": "LiY4Ru3", "space_group": "P4/mmm", "property": "plasma frequency and Fermi velocity", "method": {"name": "r²SCAN", "program": "The DFT code and BoltzTraP2 26.3.1", "known_error": "In our tests on 28 metals, its plasma frequencies missed the measured ones by 13% in the median and were mostly too high, most of all in the magnets Fe and FeSn, at 1.7 and 2.6 times the measured."}, "notes": ["BoltzTraP2 interpolated the bands from 1995 irreducible k-points. The sums over the Fermi surface are at 300 K, without spin–orbit coupling. The plasma frequency is Drude's, unscreened. All electrons are taken to have one mean free path λ, which isn't calculated. Correlations that make electrons heavier are left out."], "values": {"plasma_frequency_eV": 3.97, "rms_fermi_velocity_1e5_m_per_s": 5.39, "resistivity_times_mean_free_path_1e-16_ohm_m2": 18.3, "lowest_plasma_frequency_eV": 3.66, "highest_plasma_frequency_eV": 4.53, "resistivity_times_mean_free_path_along_best_axis_1e-16_ohm_m2": 15.4, "resistivity_times_mean_free_path_along_worst_axis_1e-16_ohm_m2": 20.2}, "structure": {"cell": {"a": 4.838, "c": 6.936}, "sites": [["Li", "1a", 0, 0, 0], ["Y", "4i", 0, 0.5, 0.261], ["Ru", "1b", 0, 0, 0.5], ["Ru", "1c", 0.5, 0.5, 0], ["Ru", "1d", 0.5, 0.5, 0.5]], "relaxed_in": "r²SCAN", "starting_structure": "a calculated one from the Alexandria database"}, "ground_state": {"method": "r²SCAN", "program": "dft", "energy_above_hull_meV_per_atom": 0, "magnetic_order": "none"}, "notes_on_the_results": {"notes": ["The plasma frequency is 3.66 eV in the ab plane and 4.53 along c, with a root mean square of 3.97. On their own k-mesh, these sums have 0.42 states per eV and atom at the Fermi level.", "The resistivity times λ is 20.2 × 10⁻¹⁶ Ω m² in the ab plane and 15.4 along c, with a harmonic mean of 18.3."]}, "run_times": {"this_property": ["r²SCAN single point with band energies, 2 runs (8 atoms, 256 k-points): 14 s (bands at 60 k-points) and 17 s (bands at 135 k-points) on 4 vCPUs (Intel Xeon).", "r²SCAN single point with band energies, 8 runs (8 atoms, 256 k-points): from 6 s (bands at 770 k-points) to 22 s (bands at 997 k-points) on 16 vCPUs, summing to 1.9 min.", "BoltzTraP2, band interpolation and Boltzmann transport, 5 runs (8 atoms): from 4 s (4 bands, 60 irreducible k-points) to 32 s (5 bands, 1,995 irreducible k-points) on 4 vCPUs (AMD EPYC), summing to 53 s.", "Together these used 35 vCPU-minutes."]}}